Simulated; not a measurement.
{"formula": "Mg4GaSn3", "space_group": "Pmm2", "property": "Bader charges", "method": {"name": "r²SCAN, with Bader's analysis of the density", "program": "our DFT code", "known_error": "In our tests on over 100 crystals, our DFT code's and VASP's mean charges of an element differed by 0.01 e in the median, and by about 0.3 e at most, in perchlorates, where our DFT code's match a calculation with all the electrons."}, "notes": ["Sites are numbered by element in the order of the structure's list, and are given only where an element's atoms differ by 0.05 e or more.", "A Bader charge is not an oxidation state: in a salt it's usually smaller, and in an alloy it also counts how the atoms share the space.", "Our own script averages the atoms' charges, and gives any maximum of the density on a bond between two like atoms of a non-metal or metalloid to those atoms.", "Electrons between the atoms, as in an electride, count as an atom's unless the density has a maximum there.", "The values leave out spin–orbit coupling.", "The remaining notes are on the crystal's structure and ground state.", "r²SCAN puts grey tin, the reference for Sn, about 0.1 eV per atom too far below white tin, the metal (against the real difference in Mehl et al., arXiv:2010.07168). So a metal's formation energy can be about 0.1 eV too high for each Sn atom, as our fit to measured intermetallics also finds, with a wide scatter. That changes its energy above the hull only where elemental Sn is a competing phase."], "values": {"mean_charges_e": {"Mg": 1.51, "Ga": -1.37, "Sn": -1.56}, "charges_of_unlike_sites_e": {"Sn1": -1.39, "Sn2": -1.73, "Sn3": -1.56}, "mean_basin_volumes_Å3": {"Mg": 7.9, "Ga": 34.5, "Sn": 41.5}}, "structure": {"cell": {"a": 4.275, "b": 4.37, "c": 10.201}, "sites": [["Mg", "1a", 0, 0, 0], ["Mg", "1b", 0, 0.5, 0.4695], ["Mg", "1c", 0.5, 0, 0.735], ["Mg", "1d", 0.5, 0.5, 0.2397], ["Ga", "1a", 0, 0, 0.2682], ["Sn", "1b", 0, 0.5, 0.7578], ["Sn", "1c", 0.5, 0, 0.4489], ["Sn", "1d", 0.5, 0.5, 0.9582]], "relaxed_in": "r²SCAN", "starting_structure": "a guess, made by putting other elements into a known structure and scaling its cell"}, "ground_state": {"method": "r²SCAN", "program": "our DFT code", "energy_above_hull_meV_per_atom": 130, "magnetic_order": "none"}, "run_times": {"this_property": ["Our DFT code, r²SCAN single point with Bader charges (8 atoms, 486 k-points): 41 s on 4 vCPUs (AMD EPYC)."]}}